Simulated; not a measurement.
{"series": "Capture at the levels of F_O–v_Al in α-Al₂O₃", "what_changes": "the charge", "about": "These values are gathered from the members' own records, and the series may have further members that aren't given here. A pair of members is compared in the methods that have both. The methods disagree on it if two put it in opposite orders, each by more than any stated margin, and it's otherwise too close to tell if one is within that margin. Signs are counted likewise. A percentage is null where the mean size is within the margin. Agreement between methods doesn't show that they're right.", "quantities": [{"quantity": "the level above the valence band, in eV", "methods_and_checks": ["DFT, in supercells of 120 to 224 sites, with the screened hybrid HSE06, r²SCAN with 1/ε∞ of exact exchange (DD-r²SCAN), the middle-range hybrid HISS and plain r²SCAN. Each has its own band edges and its own curves, along the line between the two charges' minima. A small v is a vacancy. HSE06's levels passed their lab check, missing 55 measured ones, mostly in Si, Ge and GaN, by 0.13 eV on average (10% of the gap), while HISS's and r²SCAN's failed it. HSE06's differences within a host missed by 0.14 eV, nearly their own mean size, its only three in oxides were about 0.4 eV too shallow, and no gate oxide or silicon nitride was checked."], "members": [{"member": "(+3/+2)", "note": "Its own record has further notes. It's outside the gap in r²SCAN. The search for starts, in HSE06 or r²SCAN, met a state well under its own lowest F_O–v_Al(+3), at this charge or another, in which the host had rearranged further or another defect had formed. That state wasn't taken as a start.", "HSE06": 0.23, "DD-r²SCAN": 1.19, "HISS": 0.76, "r²SCAN": -0.55}, {"member": "(+2/+1)", "note": "Its own record has further notes.", "HSE06": 0.73, "DD-r²SCAN": 1.77, "HISS": 1.22, "r²SCAN": 0.1}, {"member": "(+1/0)", "note": "Its own record has further notes.", "HSE06": 1.08, "DD-r²SCAN": 1.75, "HISS": 1.57, "r²SCAN": 0.01}, {"member": "(0/-1)", "note": "Its own record has further notes.", "HSE06": 1.55, "DD-r²SCAN": 2.64, "HISS": 2.1, "r²SCAN": 0.85}], "agreement": {"margin": 0.03, "all methods": {"on_each_pair's_order": {"agree": 5}}, "DD-r²SCAN against HSE06": {"on_each_member's_sign": {"agree": 4, "disagree": 0}, "on_each_pair's_order": {"agree": 5, "disagree": 0}, "mean_difference": 0.94, "mean_absolute_difference_as_percent_of_the_mean_size": 104.7, "mean_absolute_difference_in_changes_between_members_as_percent_of_their_mean_size": 31.1}, "HISS against HSE06": {"on_each_member's_sign": {"agree": 4, "disagree": 0}, "on_each_pair's_order": {"agree": 6, "disagree": 0}, "mean_difference": 0.515, "mean_absolute_difference_as_percent_of_the_mean_size": 57.4, "mean_absolute_difference_in_changes_between_members_as_percent_of_their_mean_size": 5.1}, "r²SCAN against HSE06": {"on_each_pair's_order": {"agree": 5}, "mean_difference": -0.795, "mean_absolute_difference_as_percent_of_the_mean_size": 88.6, "mean_absolute_difference_in_changes_between_members_as_percent_of_their_mean_size": 32.5}}}, {"quantity": "the mean of the two charges' relaxation energies, in eV", "methods_and_checks": ["DFT, in supercells of 120 to 224 sites, with the screened hybrid HSE06, r²SCAN with 1/ε∞ of exact exchange (DD-r²SCAN), the middle-range hybrid HISS and plain r²SCAN. Each has its own band edges and its own curves, along the line between the two charges' minima. A small v is a vacancy. These missed their lab check: 20 in HSE06, mostly in GaN, were too large by 0.17 eV on average (53% of their mean), as an offset and not a factor, though changes within a host were good to 28%."], "members": [{"member": "(+3/+2)", "note": "Its own record has further notes. HSE06's and r²SCAN's rest on an extended curve. In HSE06, DD-r²SCAN, HISS and r²SCAN F_O–v_Al(+2) changes its electronic state on the way to the conduction band, probably as its remaining hole hops to the carrier's atom.", "DD-r²SCAN": 1.71, "HISS": 1.72, "r²SCAN": 0.78}, {"member": "(+2/+1)", "note": "Its own record has further notes. r²SCAN's rests on an extended curve.", "HSE06": 1.32, "DD-r²SCAN": 1.63, "HISS": 1.62, "r²SCAN": 0.86}, {"member": "(+1/0)", "note": "Its own record has further notes. r²SCAN's rests on an extended curve.", "HSE06": 3.11, "DD-r²SCAN": 3.5, "HISS": 3.73}, {"member": "(0/-1)", "note": "Its own record has further notes.", "HSE06": 1.21, "DD-r²SCAN": 1.64, "HISS": 1.64, "r²SCAN": 0.73}]}, {"quantity": "the classical barrier to capturing a hole, in eV, where the level is in the gap and the curves give one under 2.5", "methods_and_checks": ["DFT, in supercells of 120 to 224 sites, with the screened hybrid HSE06, r²SCAN with 1/ε∞ of exact exchange (DD-r²SCAN), the middle-range hybrid HISS and plain r²SCAN. Each has its own band edges and its own curves, along the line between the two charges' minima. A small v is a vacancy. These missed their lab check: half of 16 in HSE06 were 0.12 to 2.3 eV where the measured activation energy is under 0.09, so a high one doesn't show that the real capture is slow."], "members": [{"member": "(+3/+2)", "note": "Its own record has further notes. HSE06's and DD-r²SCAN's rest on an extended curve.", "DD-r²SCAN": 0.06}, {"member": "(+2/+1)", "note": "Its own record has further notes. DD-r²SCAN's rests on an extended curve.", "HSE06": 0.06, "DD-r²SCAN": 0.01, "HISS": 0.02}, {"member": "(+1/0)", "note": "Its own record has further notes. HSE06's is 0.7 to 1.0, by where the extension begins. DD-r²SCAN's and HISS's rest on an extended curve."}, {"member": "(0/-1)", "note": "Its own record has further notes. HSE06's, DD-r²SCAN's, HISS's and r²SCAN's rest on an extended curve.", "HSE06": 0.03, "HISS": 0.05, "r²SCAN": 0.01}]}]}